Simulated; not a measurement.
{"formula": "HfPt", "space_group": "Cmcm", "property": "relaxed structure and ground state", "method": {"name": "PBE", "program": "VASP 6.6.1", "in_general": "The crystal is relaxed with density functional theory in VASP, a plane-wave PAW code, using PBE, a GGA functional, with spin. DFT starts from a learned potential's guess (PET-MAD or PET-OMat) where that lies near the starting structure, and from the starting structure too where the guess goes far. A few collinear magnetic orders are tried wherever a moment survives, and the relaxation keeps the starting symmetry unless such an order lowers it. All this is at 0 K, for perfectly ordered crystals, without zero-point energy, spin–orbit coupling, a Hubbard U or long-range dispersion forces. VASP gives the energies, forces and stresses, and our own optimiser moves the atoms and the cell, with the stress corrected for the finite cutoff."}, "structure": {"cell": {"a": 3.398, "b": 10.351, "c": 4.306}, "sites": [["Hf", "4c", 0, 0.1425, 0.25], ["Pt", "4c", 0, 0.4076, 0.25]], "relaxed_in": "PBE", "starting_structure": "a calculated one from the Materials Project", "before_relaxation": {"space_group": "Cmcm", "cell": {"a": 3.37, "b": 10.32, "c": 4.263}, "sites": [["Hf", "4c", 0, 0.1423, 0.25], ["Pt", "4c", 0, 0.4069, 0.25]]}}, "values": {"volume_Å3_per_atom": 18.93, "density_g_per_cm3": 16.38, "formation_energy_eV_per_atom": -1.127, "band_gap_eV": 0.0, "magnetic_order": "none"}, "notes_on_the_results": {"notes": ["Relaxed HfPt: space group Cmcm, 4 atoms in the primitive cell, 18.93 Å³ per atom, 16.38 g/cm³", "Neighbours: Hf has 7 Pt (1 at 2.74, 4 at 2.79 and 2 at 2.97 Å) and 6 Hf (2 at 3.40 and 4 at 3.53 Å). Pt has 7 Hf (1 at 2.74, 4 at 2.79 and 2 at 2.97 Å) and 2 Pt at 2.88 Å.", "Formation energy: −1.127 eV per atom, from hcp Hf (space group P6_3/mmc) and fcc Pt (space group Fm-3m).", "Magnetism: no moments. No lower state came from starting with parallel spins.", "Band gap (PBE): none, so it is a metal. The density of states at the Fermi level, averaged over about 0.1 eV, is 0.45 per eV per atom."]}, "run_times": {"this_calculation": ["VASP, PBE single point, 3 runs (4 atoms, light settings): from 18 s (72 k-points, spin-polarised) to 21 s (320 k-points, spin-polarised) on 16 vCPUs (Intel Xeon), summing to 57 s.", "The learned potential PET-OMat, finite-difference Hessian to precondition DFT's relaxation, 2 runs (4 atoms): 11 to 13 s each on 4 vCPUs (AMD EPYC).", "VASP, PBE relaxation, 2 runs (4 atoms, 2 steps): 26 s (240 k-points) and 2.4 min (1,536 k-points) on 16 vCPUs.", "VASP, PBE single point with band energies (4 atoms, 576 k-points, bands at 256 k-points): 58 s on 16 vCPUs (AMD EPYC).", "Together these used 78 vCPU-minutes."]}}